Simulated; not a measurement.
{"reaction": "MoCp(CO)2(NO) → MoCp(CO)2 + NO", "what": "Loss of NO from dicarbonyl(cyclopentadienyl)(nitrosyl)molybdenum as a neutral molecule, in the gas", "ligands": {"Cp": "cyclopentadienyl", "CO": "carbonyl", "NO": "nitrosyl"}, "about": "Each species is calculated as one uncharged molecule in vacuum, in its lowest form found, whatever its form in a real solid, liquid or vapour. Molecules are chosen to fill series, and some have never been made.", "series": ["Loss of NO from MCp(CO)2(NO) as a neutral molecule, in the gas", "Loss of NO from Mo(CO)2(NO)Z as a neutral molecule, in the gas"], "method": {"program": "The DFT code, in Gaussian basis sets, with all electrons and scalar relativity (X2C).", "structures": "Shapes, conformers and spins were searched with the learned potential OrbMol-v2. The lowest few of each spin were then relaxed in PBE0-D3(BJ), which also gave the harmonic vibrations. That used x2c-TZVPPall on C and H, and the energies' basis on other atoms.", "energies": "Single points on those structures, each with a search for lower electronic states, in x2c-TZVPPall (quadruple zeta from K on) with added diffuse functions, and with no counterpoise correction. Open shells are unrestricted, and so is a singlet where that lowers it. Each species has the spin that is lowest in ωB97M-V, which is the main method. ωB97M(2) is a double hybrid. Its second-order term can fail badly for a partly filled d shell, above all in the first row.", "CCSD(T)": "On restricted Hartree–Fock orbitals, in x2c-TZVPPall, plus MP2's change on going to x2c-QZVPPall with added diffuse functions. Hf to Hg instead have cc-pwCVTZ-PP and cc-pwCVQZ-PP, with core potentials. The valence is correlated, with any shells just under it, and the rest is frozen. It isn't extrapolated to a complete basis.", "thermal_terms": "An ideal gas at 1 bar, of rigid rotors with PBE0-D3(BJ)'s unscaled harmonic vibrations. The entropy of modes under about 100 cm⁻¹ is damped by Grimme's formula. Only one conformer counts, so entropies and free energies of floppy molecules are rough. All the methods share these terms, and the spin–orbit shift.", "charges_and_bond_orders": "Intrinsic charges and spin populations come from the DFT code's own form of intrinsic atomic orbitals, and bond orders are Wiberg–Mayer indices in similar orbitals.", "spin_orbit_coupling": "Its shift is that of self-consistent two-component PBE0, in a triple-zeta basis with spin–orbit core potentials on heavy atoms. A light degenerate radical has its first-order lowering instead, and a free F, Cl or Br atom has its hydride's shift plus that lowering (an atom's from the DFT code's built-in PBE atom)."}, "check_against_measurements": "This reaction counts as unchecked, as the check had too few cases like it. On 25 measured binding enthalpies of neutral ligands (mostly CO on transition metals, and amines and ethers on group 13), ωB97M-V is off by a mean of 13 kJ/mol (12%), and misses the marks that were set beforehand.", "check_of_the_search": "Of 139 random reactions that were searched again, with 2.5 times the effort and other random starts, 0 of 263 species and 2 of 32 saddles came out over 4 kJ/mol lower. The largest fall in a barrier was 41 kJ/mol (13%). The reaction enthalpies moved by a mean of 0.1 kJ/mol (0.04%). That leaves out 1 whose repeat hadn't ended.", "doubts": ["Some of these results are doubtful; see the notes after them."], "products_less_reactants": {"enthalpy_at_298_K_kJ_per_mol": {"ωB97M-V": 302.0, "PBE0-D3(BJ)": 337.2, "r²SCAN-D4": 369.7, "ωB97M(2)": 359.4, "CCSD(T)": 350.1}, "agreement": "The 5 values agree on its sign. They span 68 kJ/mol, or 22% of ωB97M-V's.", "its_parts_kJ_per_mol": {"ωB97M-V electronic energy": 311.2, "spin–orbit shift": -1.1, "PBE0-D3(BJ) zero-point energy": -11.6, "heating to 298 K": 3.5}, "PBE0-D3(BJ)_entropy_at_298_K_J_per_mol_K": 173, "ωB97M-V_Gibbs_energy_at_1_bar_kJ_per_mol": {"298 K": 251, "500 K": 214, "700 K": 178}, "D3(BJ)_dispersion's_part_of_PBE0's_value_kJ_per_mol": 8.5}, "the_broken_bond_in_PBE0-D3(BJ)": {"ligand": "NO", "distances_Å": {"Mo–N": 1.797}, "bond_order": 1.52, "relaxed_force_constant_N_per_m": 526, "ligand's_intrinsic_charge_e": -0.14, "ligand's_Bader_charge_e": -0.48, "electronic_energy_to_part_the_unrelaxed_fragments_kJ_per_mol": 364, "their_relaxation_afterwards_kJ_per_mol": {"the rest": -15, "the ligand": -2}}, "ceilings_on_the_rate": {"method": "A rough ceiling, as no path was searched: the equilibrium constant, times the rate at which the two products would rejoin if every collision of hard spheres 5 Å across did so, and at most kT/h. A barrier to rejoining, a change of spin or the need to line up makes the real rate lower, perhaps by powers of ten. It's the forward rate alone, in the high-pressure limit, so a small molecule at a reactor's pressure can be far slower, and a surface far faster. The rates aren't checked against measurements, and an error of 10 kJ/mol changes one 8-fold at 300 °C. The methods share their entropies, whose error can be tenfold too, and isn't in the spread.", "200 °C": {"log10_of_the_rate_per_s": {"ωB97M-V": -14.3, "PBE0-D3(BJ)": -18.2, "r²SCAN-D4": -21.8, "ωB97M(2)": -20.6, "CCSD(T)": -19.6}, "spread_across_methods_in_powers_of_ten": 7.5, "in_ωB97M-V": {"set_by": "the products' parting", "ΔH_kJ_per_mol": 301, "log10_of_the_prefactor_of_exp(−ΔH/RT)_per_s": 19.0}}, "300 °C": {"log10_of_the_rate_per_s": {"ωB97M-V": -8.5, "PBE0-D3(BJ)": -11.7, "r²SCAN-D4": -14.6, "ωB97M(2)": -13.7, "CCSD(T)": -12.9}, "spread_across_methods_in_powers_of_ten": 6.2, "in_ωB97M-V": {"set_by": "the products' parting", "ΔH_kJ_per_mol": 301, "log10_of_the_prefactor_of_exp(−ΔH/RT)_per_s": 18.9}}, "400 °C": {"log10_of_the_rate_per_s": {"ωB97M-V": -4.4, "PBE0-D3(BJ)": -7.1, "r²SCAN-D4": -9.6, "ωB97M(2)": -8.8, "CCSD(T)": -8.1}, "spread_across_methods_in_powers_of_ten": 5.3, "in_ωB97M-V": {"set_by": "the products' parting", "ΔH_kJ_per_mol": 300, "log10_of_the_prefactor_of_exp(−ΔH/RT)_per_s": 18.9}}}, "species": [{"species": "MoCp(CO)2(NO)", "name": "dicarbonyl(cyclopentadienyl)(nitrosyl)molybdenum", "formula": "C7H5MoNO3", "spin": "singlet", "spins_tried": ["singlet", "triplet", "quintet"], "starts_relaxed": {"by the learned potential": 38, "by DFT, until clearly higher": 5}, "in_PBE0-D3(BJ)": {"bonds_to_the_centre": [{"ligand": "Cp", "count": 1, "binds": "by 5 of its 5 possible donor atoms", "distances_Å": {"Mo–C": [2.339, 2.359, 2.359, 2.384, 2.385]}, "sum_of_those_bonds'_orders": 1.08, "ligand's_intrinsic_charge_e": -0.32}, {"ligand": "CO", "count": 2, "distances_Å": {"Mo–C": 1.977}, "bond_order": 1.02, "relaxed_force_constant_N_per_m": 272, "ligand's_intrinsic_charge_e": -0.07}, {"ligand": "NO", "count": 1, "distances_Å": {"Mo–N": 1.797}, "bond_order": 1.52, "relaxed_force_constant_N_per_m": 526, "ligand's_intrinsic_charge_e": -0.14}], "angles_degrees": {"C–Mo–C": [89], "C–Mo–Cp": [122], "C–Mo–N": [91], "Cp–Mo–N": [131]}, "centre's_charge_e": {"intrinsic": 0.6, "Bader": 1.44}, "dipole_moment_D": 3.78, "highest_filled_level_eV": -6.37, "orbital_gap_eV": 4.58, "zero_point_energy_kJ_per_mol": 288.8, "entropy_at_298_K_J_per_mol_K": 442, "strongest_harmonic_infrared_bands_[cm⁻¹,km/mol]": [[482, 63], [816, 60], [1830, 1340], [2050, 1167], [2115, 762]], "atoms_Å": "Mo 0.000 0.000 0.000; C -2.308 0.378 -0.038; C -1.966 -0.194 -1.289; C -1.129 0.734 -1.968; C -0.958 1.861 -1.142; C -1.687 1.648 0.060; H -2.939 -0.075 0.712; H -2.301 -1.145 -1.670; H -0.695 0.595 -2.946; H -0.371 2.735 -1.379; H -1.773 2.341 0.882; C 1.225 -1.181 -1.008; O 1.905 -1.875 -1.610; C 1.570 1.037 0.610; O 2.456 1.662 0.972; N 0.107 -1.067 1.442; O 0.120 -1.752 2.380"}}, {"species": "MoCp(CO)2", "name": "dicarbonyl(cyclopentadienyl)molybdenum", "formula": "C7H5MoO2", "spin": "doublet", "⟨S²⟩_in_ωB97M-V": 0.757, "spins_tried": ["doublet", "quartet", "sextet"], "electronic_energies_of_other_low_spins_over_this_one_kJ_per_mol": {"quartet": {"ωB97M-V": 13.9, "PBE0-D3(BJ)": 14.9, "r²SCAN-D4": 21.7, "ωB97M(2)": 31.0}}, "starts_relaxed": {"by the learned potential": 58, "by DFT, until clearly higher": 4}, "in_PBE0-D3(BJ)": {"bonds_to_the_centre": [{"ligand": "Cp", "count": 1, "binds": "by 5 of its 5 possible donor atoms", "distances_Å": {"Mo–C": [2.24, 2.295, 2.295, 2.374, 2.375]}, "sum_of_those_bonds'_orders": 1.51, "ligand's_intrinsic_charge_e": -0.25}, {"ligand": "CO", "count": 2, "distances_Å": {"Mo–C": 1.948}, "bond_order": 1.19, "relaxed_force_constant_N_per_m": 281, "ligand's_intrinsic_charge_e": -0.15}], "angles_degrees": {"C–Mo–C": [80], "C–Mo–Cp": [122]}, "centre's_charge_e": {"intrinsic": 0.55, "Bader": 1.14}, "centre's_intrinsic_spin_population": 0.81, "dipole_moment_D": 4.31, "highest_filled_level_eV": -5.68, "orbital_gap_eV": 2.97, "zero_point_energy_kJ_per_mol": 265.1, "entropy_at_298_K_J_per_mol_K": 405, "strongest_harmonic_infrared_bands_[cm⁻¹,km/mol]": [[470, 49], [552, 18], [811, 42], [1969, 1263], [2049, 1142]], "atoms_Å": "Mo 0.000 0.000 0.000; C 1.978 -0.956 0.665; C 1.884 -0.945 -0.759; C 1.926 0.419 -1.176; C 2.031 1.230 -0.025; C 2.063 0.381 1.112; H 1.995 -1.835 1.289; H 1.870 -1.808 -1.403; H 1.897 0.768 -2.196; H 2.082 2.308 -0.012; H 2.142 0.701 2.140; C -1.058 -0.133 -1.630; O -1.612 -0.275 -2.631; C -1.004 -1.629 0.366; O -1.528 -2.642 0.531"}}, {"species": "NO", "name": "nitric oxide", "formula": "NO", "smiles": "[N]=O", "spin": "doublet", "⟨S²⟩_in_ωB97M-V": 0.753}], "notes_on_the_results": {"doubts": ["ωB97M-V's reaction energy is 48 kJ/mol below CCSD(T)'s 359 (both electronic), so the main value is unsure.", "In ωB97M-V the quartet of MoCp(CO)2 is only 14 kJ/mol higher, which is too little to be sure of its spin."]}, "run_times": ["search over shapes, conformers and spins, with the learned potential OrbMol-v2, 3 runs (2 to 17 atoms): 11 to 152 s each on 4 vCPUs (AMD EPYC, Intel Xeon).", "PBE0-D3(BJ) relaxations and vibrations, in the DFT code, 2 runs (15 to 17 atoms): 826 to 879 s each on 8 vCPUs (AMD EPYC).", "single points in four functionals, with PBE0's charges and bond orders, in the DFT code, 3 runs (15 to 17 atoms): 209 to 269 s each on 8 vCPUs (AMD EPYC).", "PBE0-D3(BJ) relaxations and vibrations, in the DFT code (2 atoms): 6 s on 4 vCPUs (AMD EPYC).", "single points in four functionals, with PBE0's charges and bond orders, in the DFT code (2 atoms): 8 s on 4 vCPUs (AMD EPYC).", "PBE0 single points without and with spin–orbit coupling, in the DFT code, 2 runs (15 to 17 atoms): 19 to 99 s each on 8 vCPUs (AMD EPYC).", "CCSD(T) in a triple-zeta basis, and MP2 in a quadruple-zeta one, in the DFT code (17 atoms): 619 s on 32 vCPUs (AMD EPYC).", "CCSD(T) in a triple-zeta basis, and MP2 in a quadruple-zeta one, in the DFT code (15 atoms): 81 s on one H200.", "PBE0 single points without and with spin–orbit coupling, in the DFT code (2 atoms): 4 s on 4 vCPUs (AMD EPYC).", "CCSD(T) in a triple-zeta basis, and MP2 in a quadruple-zeta one, in the DFT code (2 atoms): 4 s on 4 vCPUs (AMD EPYC).", "PBE0-D3(BJ) single points of the two unrelaxed fragments, in the DFT code (15 atoms): 18 s on 8 vCPUs (AMD EPYC)."]}